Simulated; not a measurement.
{"formula": "Zn2SiSe4", "space_group": "I-42m", "property": "phonon spectrum", "method": {"name": "harmonic phonons by finite displacements in r²SCAN", "program": "The DFT code for the forces and phonopy 4.13 for the interpolation, with our own scripts for the force constants and sums", "known_error": "In our tests of r²SCAN on insulators without moments, the highest optical frequency at Γ, without any longitudinal shift, was typically 1.3% from the measured one (91 crystals) and the entropy at 298 K 1.2% (62), with nine in ten within about 6 and 4%, but one soft polar mode was 30% too low."}, "notes": ["The force constants are from frozen waves at 4 distinct wavevectors, on a superlattice that is at least 11 Å across.", "The LO–TO splitting is from Born charges and ε∞ found by perturbation theory with r²SCAN.", "The optical frequencies at Γ are without the shift of the longitudinal modes.", "The sums over the modes are given whether or not the crystal survives to each temperature, and leave out anharmonicity and thermal expansion.", "An instability between the calculated wavevectors could be missed, as could a weak one to a uniform strain.", "The Debye temperature is that of a Debye spectrum with the same mean frequency, and can lie far from the usual one, which rests on the sound waves.", "The dispersion's lines are in the reciprocal axes of the conventional cell, and run from Γ up to the wave that doubles the primitive cell. A point with * is interpolated, which is least sure for the lowest branches, and can make a real mode imaginary. At ζ = 0 the longitudinal modes have their shift for that direction.", "Wavevectors q are in the reciprocal axes of the conventional cell.", "The remaining notes are on the crystal's structure and ground state.", "The gap in r²SCAN is typically 20 to 30% too narrow, by our tests."], "values": {"has_imaginary_modes": false, "highest_frequency_cm-1": 444, "optical_frequencies_at_gamma_cm-1": [76, 76, 87, 113, 113, 139, 151, 177, 192, 192, 197, 216, 216, 225, 228, 377, 422, 422], "highest_longitudinal_frequency_at_gamma_cm-1": 440, "frequencies_at_zone_boundary_cm-1": {"q = (1/2, 0, 1/2)": [49, 62, 69, 77, 85, 90, 102, 104, 145, 151, 158, 188, 189, 202, 214, 220, 227, 234, 381, 433, 439], "q = (1/2, 1/2, 0)": [52, 58, 70, 71, 72, 85, 100, 101, 152, 156, 182, 188, 188, 202, 209, 216, 225, 232, 387, 430, 444], "q = (0, 0, 1)": [66, 66, 71, 77, 77, 93, 93, 96, 125, 142, 189, 189, 191, 202, 205, 220, 220, 242, 402, 439, 439]}, "dispersion_cm-1": {"(ζ, 0, 0)": {"ζ = 0": [0, 0, 0, 76, 79, 87, 113, 115, 139, 151, 177, 192, 195, 197, 215, 225, 228, 233, 377, 422, 440], "ζ = 1/4*": [33, 39, 49, 72, 81, 87, 107, 111, 138, 151, 174, 191, 194, 195, 214, 223, 228, 235, 377, 426, 439], "ζ = 1/2*": [56, 67, 68, 70, 83, 93, 93, 106, 146, 147, 163, 186, 191, 202, 212, 219, 229, 234, 381, 433, 439], "ζ = 3/4*": [66, 70, 71, 78, 82, 85, 87, 104, 137, 146, 172, 189, 190, 205, 211, 218, 224, 237, 394, 437, 439], "ζ = 1": [66, 66, 71, 77, 77, 93, 93, 96, 125, 142, 189, 189, 191, 202, 205, 220, 220, 242, 402, 439, 439]}, "(ζ, ζ, 0)": {"ζ = 0": [0, 0, 0, 76, 79, 87, 113, 115, 139, 151, 177, 192, 195, 197, 215, 225, 228, 233, 377, 422, 440], "ζ = 1/8*": [24, 29, 37, 75, 80, 85, 110, 112, 139, 152, 175, 193, 193, 196, 215, 224, 228, 234, 377, 425, 439], "ζ = 1/4*": [43, 54, 63, 71, 81, 83, 99, 106, 139, 155, 174, 191, 194, 196, 213, 225, 225, 233, 379, 433, 435], "ζ = 3/8*": [53, 63, 68, 71, 74, 88, 92, 103, 145, 156, 179, 189, 190, 199, 211, 220, 226, 232, 384, 432, 441], "ζ = 1/2": [52, 58, 70, 71, 72, 85, 100, 101, 152, 156, 182, 188, 188, 202, 209, 216, 225, 232, 387, 430, 444]}, "(0, 0, ζ)": {"ζ = 0": [0, 0, 0, 76, 76, 87, 113, 113, 139, 154, 177, 192, 192, 215, 215, 219, 225, 228, 402, 422, 422], "ζ = 1/4*": [22, 22, 33, 76, 76, 85, 111, 111, 137, 154, 179, 192, 192, 210, 216, 216, 227, 231, 402, 425, 425], "ζ = 1/2*": [42, 42, 62, 76, 76, 80, 105, 105, 132, 152, 184, 191, 191, 199, 217, 217, 222, 237, 402, 430, 430], "ζ = 3/4*": [59, 59, 74, 77, 77, 85, 97, 97, 128, 146, 190, 190, 193, 193, 214, 219, 219, 241, 402, 436, 436], "ζ = 1": [66, 66, 71, 77, 77, 93, 93, 96, 125, 142, 189, 189, 191, 202, 205, 220, 220, 242, 402, 439, 439]}}, "density_of_states": {"bin_width_cm-1": 25, "percent_of_modes": [0, 3, 14, 16, 5, 5, 8, 12, 15, 7, 0, 0, 0, 0, 0, 5, 0, 9]}, "mean_frequency_cm-1": 182, "mean_frequency_by_element_cm-1": {"Zn": 143, "Si": 368, "Se": 154}, "debye_temperature_of_the_mean_frequency_K": 348, "widest_gap_cm-1": 135, "branch_groups": [{"branches": 8, "range_cm-1": [0, 115], "kinetic_energy_percent": {"Se": 60, "Zn": 36}}, {"branches": 10, "range_cm-1": [125, 242], "kinetic_energy_percent": {"Se": 67, "Zn": 31}}, {"branches": 1, "range_cm-1": [377, 402], "kinetic_energy_percent": {"Si": 83, "Se": 17}}, {"branches": 2, "range_cm-1": [422, 444], "kinetic_energy_percent": {"Si": 84, "Se": 15}}], "zero_point_energy_meV_per_atom": 33.8, "vibrational_free_energy_meV_per_atom": {"50 K": 33, "100 K": 29, "200 K": 9, "298 K": -22, "600 K": -158, "1000 K": -397}, "vibrational_entropy_J_per_K_mol_atoms": {"50 K": 4.4, "100 K": 12.5, "200 K": 25.3, "298 K": 34.2, "600 K": 50.8, "1000 K": 63.4}, "isochoric_heat_capacity_J_per_K_mol_atoms": {"50 K": 8.0, "100 K": 15.3, "200 K": 21.1, "298 K": 23.0, "600 K": 24.4, "1000 K": 24.7}, "isochoric_specific_heat_at_298_K_J_per_g_K": 0.339, "mean_on_site_force_constant_N_per_m": {"Zn": 95, "Si": 247, "Se": 142}, "rms_displacement_along_one_axis_at_298_K_Å": {"Zn": 0.114, "Si": 0.095, "Se": 0.101}, "rms_displacement_along_one_axis_at_0_K_Å": {"Zn": 0.049, "Si": 0.048, "Se": 0.043}, "rms_displacement_by_axis_at_298_K_Å": {"Zn": {"c": 0.117, "perpendicular to c": 0.112}, "Si": {"c": 0.088, "perpendicular to c": 0.098}, "Se": {"c": 0.105, "perpendicular to c": 0.099}}}, "structure": {"cell": {"a": 5.719, "c": 10.269}, "sites": [["Zn", "4d", 0, 0.5, 0.25], ["Si", "2a", 0, 0, 0], ["Se", "8i", 0.2429, 0.2429, 0.1135]], "relaxed_in": "r²SCAN", "starting_structure": "a calculated one, made by putting other elements into a structure from the Materials Project or the Crystallography Open Database and relaxing it with the learned potential PET-OMat"}, "ground_state": {"method": "r²SCAN", "program": "dft", "energy_above_hull_meV_per_atom": 12, "magnetic_order": "none"}, "notes_on_the_results": {"notes": ["The zone's boundary is listed only where a wave doubles the cell. The softest mode there has 61% of its kinetic energy on Se and 33% on Zn."]}, "run_times": {"this_property": ["r²SCAN single point, 30 runs: from 13 s (7 atoms, 128 k-points) to 50 s (14 atoms, 64 k-points) on 4 vCPUs (AMD EPYC), summing to 19 min.", "r²SCAN DFPT permittivity and Born charges with their ground state (7 atoms, 5×5×5 k-mesh, further k-points of its own for the field's response): 10 s on 16 vCPUs (AMD EPYC).", "phonopy, phonon spectrum and thermal properties from given force constants (7 atoms): 3 s on 4 vCPUs (AMD EPYC).", "phonopy, phonon density of states from given force constants (7 atoms): 2 s on 4 vCPUs (AMD EPYC).", "phonopy, phonon dispersion from given force constants (7 atoms): 2 s on 4 vCPUs (AMD EPYC).", "Together these used 77 vCPU-minutes."]}}